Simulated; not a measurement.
{"material": "amorphous SiO₂/largely crystalline HfO₂ with an oxide layer of 75% Lu and 25% Ca", "family": "dipole layers between amorphous silica and largely crystalline hafnia", "design": {"dopant": "Ca", "codopant": "Lu", "share": 75}, "added_cations_1e14_per_cm2": {"Ca": 1.81, "Lu": 5.44}, "method": "Learned potentials made this structure. NEP89 quenched the two films, and PET-MAD relaxed them, and then, with every mass set to 25 u, melted the middle of the stack at 5000 K, held it at 3200 K for 4.5 ps, cooled it to 1400 K in 9 ps and then to 100 K, and relaxed it. r²SCAN at 500 eV (PAW, Γ point, dipole correction) then relaxed it for up to 12 steps, towards 0.12 eV/Å. Atoms tagged 0 stayed where the potentials put them, and those tagged 2 moved as one body. The undoped stacks' and crystalline oxides' values were calculated beforehand in the DFT code, with the same PAW files. A threshold shift is the vacuum step of a blank, which is the same stack with a layer of HfO₂, less this stack's.", "check_against_measurements": "This method missed its check: for six elements, differences between mean shifts were 0.32 V off, where 0.25 was allowed and predicting no change gives 0.44. That supports a large change's direction, and not its size. The other quantities are unchecked. No measured shift was compared for Ca. No measured shift was compared for Lu.", "limits": "There is no silicon channel, gate metal or fixed charge, and the layer was put at the interface by hand. The potentials have no explicit long-range electrostatics. PET-MAD's energies favour large dipoles more than r²SCAN's do, so it probably exaggerates differences between layers. The slab's free faces can set its gap. The melt's height is fixed by an assumed volume for each oxide, which the added thickness mostly repeats.", "note": "This is one small glass. Its step scatters from glass to glass by 0.6 to 1.2 V, depending on the layer, so only the mean of many is a prediction. A state's shares are as the DFT code divides it among the atoms, and another division would give other shares.", "zero_of_the_shifts": "The blank only adds HfO₂ to HfO₂, which should shift nothing, yet its vacuum step lies 0.26 ± 0.05 V from that of the stack with no layer, for an unknown cause. So the zero of these shifts is unsure by about that much, and those from the blank were mostly more negative than the measured ones.", "threshold_shift_of_all_cells_V": {"mean": -0.442, "standard_error": 0.078, "cells": 128, "mean_from_the_stack_with_no_layer": -0.178}, "r2SCAN": {"vacuum_step_hafnia_less_silica_eV": -0.814, "slab_gap_eV": 4.252, "highest_filled_state_shares": {"O": 0.95, "Si": 0.02, "Hf": 0.0, "Lu": 0.02, "Ca": 0.01}, "lowest_empty_state_shares": {"O": 0.41, "Si": 0.0, "Hf": 0.58, "Lu": 0.01, "Ca": 0.0}, "threshold_shift_V": -0.77, "largest_force_left_eV_per_angstrom": 0.112, "dopants": {"Ca": {"effective_coordination_number": 4.71, "oxygen_bond_angstrom": 2.35, "share_of_its_oxygens_on_Si": 0.9, "share_of_its_oxygens_on_Hf": 0.0}, "Lu": {"effective_coordination_number": 4.85, "oxygen_bond_angstrom": 2.191, "share_of_its_oxygens_on_Si": 0.64, "share_of_its_oxygens_on_Hf": 0.36}}, "Si_O_Si_bridges": 40, "oxygens_on_one_Si": 16, "O_O_bonds": 0}, "structure_from_the_learned_potentials": {"cell_angstrom": [10.5, 10.5, 29.0], "elements": "O O Si O O O O Si O O O Si O O O Si O Si Si O O O O O O O Si O Si Si O O O Si O O Si O Si O Si O O O O Si O O Si O Si O O O O Si O O Si O O Si Si O O Si Si O Si Si O O O Hf O Hf O Hf Hf Hf Hf Hf O O O O O Hf O O O O O O O Hf O Hf O Hf O Hf O O Hf O Hf O Hf O O O Hf O O O O Hf O O O O O Hf O Hf Hf O O O Hf O Hf O O O O Hf O Hf O O O O O O O O Lu Lu O Ca Lu O O Ca O Lu Lu Lu O O O", "tags": "0111011001111001111101001101100101010000011001100000110001111011000011011112221212222212111212112221222111221211112221221212112112111111222221211111111111111111111", "positions_angstrom": [[8.967, 6.445, 8.285], [10.457, 9.586, 12.832], [1.621, 1.639, 10.957], [4.736, 7.067, 9.718], [9.405, 0.626, 8.171], [0.92, 5.74, 14.519], [9.169, 4.93, 10.383], [9.169, 3.607, 6.416], [5.308, 5.463, 5.458], [3.902, 5.096, 15.332], [9.818, 6.959, 12.017], [8.601, 6.08, 11.391], [3.344, 7.796, 11.952], [7.286, 8.563, 8.049], [1.901, 3.538, 7.698], [0.389, 0.491, 13.527], [8.517, 0.393, 10.672], [2.03, 4.27, 9.121], [9.711, 0.012, 9.62], [2.948, 9.239, 9.708], [4.008, 9.13, 7.538], [3.62, 4.72, 9.305], [6.119, 5.39, 7.89], [0.86, 5.498, 8.959], [4.949, 9.573, 11.152], [8.11, 2.338, 12.431], [3.455, 10.267, 8.534], [6.225, 7.723, 14.013], [3.983, 8.276, 10.569], [6.698, 5.622, 6.338], [3.082, 10.198, 5.376], [0.669, 0.611, 10.081], [2.336, 0.606, 7.71], [7.46, 0.991, 11.802], [7.866, 4.524, 5.991], [0.938, 1.583, 12.413], [9.377, 0.523, 6.544], [7.292, 7.122, 5.983], [1.704, 3.716, 6.096], [3.676, 7.601, 5.242], [1.979, 0.696, 6.115], [1.492, 0.253, 14.648], [7.547, 5.596, 12.448], [3.804, 6.419, 7.422], [4.608, 0.813, 9.056], [3.651, 3.573, 14.921], [6.002, 1.453, 11.185], [8.884, 2.026, 6.092], [8.414, 7.812, 8.96], [9.402, 3.874, 8.002], [4.685, 5.792, 8.613], [0.396, 0.261, 5.967], [1.666, 3.145, 10.27], [4.908, 3.043, 14.066], [2.661, 4.949, 5.533], [9.754, 5.168, 8.906], [0.123, 4.007, 5.734], [9.918, 3.714, 13.834], [8.784, 2.528, 13.909], [2.12, 3.341, 14.377], [7.857, 7.325, 10.442], [7.172, 8.71, 6.415], [0.729, 4.132, 14.699], [3.204, 1.172, 11.178], [8.358, 9.813, 6.046], [4.127, 9.036, 5.921], [3.829, 6.07, 5.84], [2.122, 2.226, 5.539], [7.29, 7.598, 15.24], [4.694, 0.67, 10.691], [5.762, 9.239, 5.749], [9.61, 8.889, 9.362], [9.157, 2.089, 18.053], [7.466, 3.238, 18.445], [9.059, 4.641, 18.046], [3.913, 9.474, 22.223], [0.412, 5.593, 23.703], [2.16, 1.638, 23.326], [3.982, 8.42, 18.667], [7.409, 4.23, 22.233], [5.674, 5.862, 19.65], [2.162, 6.89, 23.331], [9.151, 5.641, 21.751], [7.413, 8.038, 23.758], [9.149, 0.39, 21.74], [0.411, 8.036, 23.753], [3.834, 9.805, 20.145], [0.411, 4.227, 22.228], [7.384, 9.786, 20.032], [0.491, 9.759, 20.019], [7.084, 8.722, 16.358], [5.664, 8.36, 21.942], [9.024, 7.238, 17.975], [2.16, 5.64, 21.747], [0.404, 4.489, 19.99], [0.305, 8.447, 18.206], [7.409, 2.785, 23.755], [7.411, 9.476, 22.223], [9.158, 3.114, 21.939], [9.133, 5.92, 19.627], [9.16, 8.36, 21.939], [0.41, 9.475, 22.224], [7.406, 0.343, 23.697], [0.418, 1.799, 19.849], [7.325, 8.505, 18.336], [7.382, 6.052, 15.775], [9.157, 1.64, 23.325], [5.659, 3.114, 21.941], [2.08, 0.606, 19.577], [5.662, 5.642, 21.749], [9.198, 9.738, 18.153], [3.935, 7.017, 20.12], [0.395, 3.237, 18.274], [3.934, 1.765, 19.561], [3.912, 0.34, 23.696], [2.163, 3.111, 21.936], [0.411, 2.784, 23.748], [9.193, 0.653, 19.6], [5.658, 0.391, 21.737], [3.912, 8.035, 23.753], [7.435, 4.488, 20.086], [2.161, 8.361, 21.939], [7.405, 7.016, 19.866], [5.663, 6.889, 23.336], [5.518, 9.776, 18.203], [3.957, 3.275, 18.259], [5.659, 1.636, 23.326], [2.276, 9.698, 17.962], [2.596, 7.087, 18.009], [0.403, 0.343, 23.696], [5.703, 0.661, 19.601], [5.673, 4.415, 18.162], [2.226, 5.821, 19.627], [4.567, 0.06, 15.052], [0.563, 7.568, 16.463], [7.407, 1.815, 19.88], [7.408, 5.594, 23.713], [9.16, 6.891, 23.335], [3.908, 2.783, 23.755], [3.911, 4.227, 22.23], [2.158, 0.388, 21.743], [3.832, 2.551, 16.246], [3.911, 5.593, 23.705], [3.918, 4.475, 20.058], [1.927, 1.828, 17.845], [0.29, 4.023, 16.266], [5.576, 7.259, 18.159], [5.97, 1.931, 17.731], [2.755, 0.464, 16.164], [4.565, 8.935, 13.63], [7.217, 10.317, 12.872], [6.296, 4.952, 14.07], [9.537, 6.084, 16.128], [0.458, 7.002, 19.627], [2.997, 8.108, 14.692], [1.274, 7.618, 12.996], [2.258, 4.422, 18.111], [8.565, 8.618, 12.739], [2.455, 6.59, 15.912], [5.84, 1.653, 15.509], [7.601, 2.832, 14.969], [9.587, 1.162, 14.251], [8.815, 7.771, 14.636]]}, "structure_after_r2SCAN": {"cell_angstrom": [10.5, 10.5, 29.0], "elements": "O O Si O O O O Si O O O Si O O O Si O Si Si O O O O O O O Si O Si Si O O O Si O O Si O Si O Si O O O O Si O O Si O Si O O O O Si O O Si O O Si Si O O Si Si O Si Si O O O Hf O Hf O Hf Hf Hf Hf Hf O O O O O Hf O O O O O O O Hf O Hf O Hf O Hf O O Hf O Hf O Hf O O O Hf O O O O Hf O O O O O Hf O Hf Hf O O O Hf O Hf O O O O Hf O Hf O O O O O O O O Lu Lu O Ca Lu O O Ca O Lu Lu Lu O O O", "tags": "0111011001111001111101001101100101010000011001100000110001111011000011011112221212222212111212112221222111221211112221221212112112111111222221211111111111111111111", "positions_angstrom": [[8.967, 6.445, 8.285], [10.432, 9.701, 12.719], [1.641, 1.653, 10.928], [4.742, 7.076, 9.71], [9.405, 0.626, 8.171], [1.143, 5.79, 14.314], [9.19, 4.926, 10.382], [9.169, 3.607, 6.416], [5.308, 5.463, 5.458], [4.117, 5.133, 15.061], [9.907, 7.037, 11.92], [8.697, 6.108, 11.388], [3.368, 7.851, 11.95], [7.286, 8.563, 8.049], [1.901, 3.538, 7.698], [0.4, 0.554, 13.47], [8.519, 0.349, 10.681], [2.031, 4.282, 9.114], [9.728, 0.008, 9.616], [2.946, 9.245, 9.705], [4.008, 9.13, 7.538], [3.619, 4.727, 9.3], [6.119, 5.39, 7.89], [0.86, 5.498, 8.959], [4.993, 9.59, 11.104], [8.195, 2.411, 12.342], [3.455, 10.267, 8.534], [6.431, 7.834, 13.831], [3.994, 8.292, 10.554], [6.698, 5.622, 6.338], [3.082, 10.198, 5.376], [0.681, 0.614, 10.068], [2.336, 0.606, 7.71], [7.489, 1.068, 11.78], [7.866, 4.524, 5.991], [0.961, 1.651, 12.377], [9.377, 0.523, 6.544], [7.292, 7.122, 5.983], [1.704, 3.716, 6.096], [3.676, 7.601, 5.242], [1.979, 0.696, 6.115], [1.529, 0.218, 14.542], [7.684, 5.613, 12.466], [3.804, 6.419, 7.422], [4.608, 0.813, 9.056], [3.849, 3.604, 14.669], [6.038, 1.493, 11.131], [8.884, 2.026, 6.092], [8.414, 7.812, 8.96], [9.402, 3.874, 8.002], [4.685, 5.792, 8.613], [0.396, 0.261, 5.967], [1.682, 3.153, 10.252], [5.094, 3.049, 13.817], [2.661, 4.949, 5.533], [9.754, 5.168, 8.906], [0.123, 4.007, 5.734], [10.081, 3.804, 13.633], [8.906, 2.673, 13.796], [2.305, 3.366, 14.158], [7.873, 7.333, 10.445], [7.172, 8.71, 6.415], [0.921, 4.19, 14.474], [3.221, 1.176, 11.166], [8.358, 9.813, 6.046], [4.127, 9.036, 5.921], [3.829, 6.07, 5.84], [2.122, 2.226, 5.539], [7.479, 7.718, 15.076], [4.72, 0.697, 10.679], [5.762, 9.239, 5.749], [9.618, 8.888, 9.347], [9.396, 2.246, 17.825], [7.694, 3.387, 18.182], [9.299, 4.797, 17.802], [4.152, 9.651, 21.973], [0.65, 5.77, 23.453], [2.399, 1.814, 23.076], [4.214, 8.599, 18.422], [7.647, 4.407, 21.983], [5.898, 6.026, 19.392], [2.4, 7.066, 23.081], [9.39, 5.817, 21.501], [7.652, 8.215, 23.508], [9.388, 0.566, 21.49], [0.65, 8.212, 23.504], [4.071, 9.97, 19.896], [0.649, 4.404, 21.978], [7.631, 9.959, 19.784], [0.727, 9.917, 19.777], [7.29, 8.897, 16.134], [5.903, 8.536, 21.692], [9.246, 7.395, 17.742], [2.399, 5.816, 21.498], [0.658, 4.656, 19.744], [0.556, 8.568, 17.954], [7.647, 2.962, 23.506], [7.649, 9.653, 21.973], [9.396, 3.29, 21.689], [9.347, 6.085, 19.386], [9.399, 8.536, 21.689], [0.648, 9.652, 21.975], [7.644, 0.52, 23.447], [0.645, 1.961, 19.627], [7.568, 8.668, 18.109], [7.534, 6.204, 15.672], [9.395, 1.816, 23.075], [5.898, 3.29, 21.692], [2.31, 0.774, 19.354], [5.901, 5.819, 21.5], [9.452, 9.887, 17.909], [4.17, 7.184, 19.865], [0.62, 3.391, 18.055], [4.167, 1.934, 19.332], [4.151, 0.517, 23.446], [2.401, 3.287, 21.686], [0.65, 2.96, 23.499], [9.429, 0.804, 19.35], [5.897, 0.567, 21.488], [4.15, 8.211, 23.504], [7.667, 4.654, 19.823], [2.4, 8.537, 21.689], [7.622, 7.186, 19.627], [5.901, 7.066, 23.086], [5.762, 9.945, 17.969], [4.17, 3.431, 18.021], [5.898, 1.813, 23.076], [2.491, 9.89, 17.734], [2.731, 7.334, 17.834], [0.642, 0.519, 23.446], [5.938, 0.836, 19.352], [5.885, 4.568, 17.914], [2.448, 5.998, 19.396], [4.663, 0.159, 14.876], [0.761, 7.618, 16.222], [7.64, 1.987, 19.633], [7.646, 5.77, 23.463], [9.398, 7.067, 23.085], [4.146, 2.959, 23.506], [4.15, 4.403, 21.98], [2.397, 0.564, 21.493], [4.054, 2.647, 16.024], [4.15, 5.769, 23.455], [4.13, 4.64, 19.805], [2.172, 2.033, 17.644], [0.504, 4.074, 16.04], [5.793, 7.42, 17.91], [6.189, 2.077, 17.5], [2.881, 0.627, 15.961], [4.695, 8.997, 13.537], [7.222, 10.462, 12.916], [6.385, 5.053, 14.049], [9.711, 6.168, 15.912], [0.662, 7.164, 19.41], [3.232, 8.14, 14.693], [1.29, 7.774, 13.044], [2.506, 4.661, 17.808], [8.561, 8.703, 12.555], [2.654, 6.572, 15.812], [6.049, 1.682, 15.288], [7.758, 3.05, 14.872], [9.653, 1.293, 14.222], [8.993, 7.846, 14.448]]}, "run_times": ["melt and quench of 2 cells with the learned potential PET-MAD, 64 runs (163 atoms): 2,431 to 6,362 s each on 4 vCPUs (AMD EPYC, Intel Xeon).", "r²SCAN relaxation, 128 runs (163 atoms): 152 to 1,458 s each on 16 vCPUs (AMD EPYC, Intel Xeon).", "HSE06 single point, 4 runs (163 atoms): 861 to 1,273 s each on 16 vCPUs (AMD EPYC, Intel Xeon)."]}